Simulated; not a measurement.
{"material": "Hf0.5Zr0.5O2 with Si on 6.25% of the cation sites, stress-free", "wanted": "its permittivity, stiffness and piezoelectric constants", "series": ["Hf0.5Zr0.5O2 with n Si on cation sites, in a cell of 32 formula units, stress-free: the number n changes", "Fluorite oxides with 2 Si on cation sites, in a cell of 32 formula units, stress-free: the host changes", "Hf0.5Zr0.5O2 with 2 X on cation sites, in a cell of 32 formula units, stress-free: the element X changes"], "method": "Plane-wave PAW DFT in our DFT code, at 0 K, in a neutral periodic cell of 32 formula units, Hf15Zr15Si2O64, with a smooth cutoff centred at 570 eV (510 in HSE06). Structures were searched with the learned potential PET-MAD, and relaxed on the forces of r²SCAN+rVV10. The cations are in one fixed quasi-random arrangement. The search for the tetragonal phase leans against forms in which Hf and Zr lose their eighth bond, so such a form can lie lower. The cell's edges are relaxed and its angles held, but for the monoclinic one. Values in r²SCAN, PBEsol, LDA and HSE06 are each relaxed again in that functional, on its own lattice. Gaps are between the last filled and the first empty level on four k-points that include Γ, after a search for lower electronic states. Optical permittivities and Born charges are by perturbation theory, on k-points that our DFT code refines. The ions' harmonic response, the stiffness and the Berry phases are by finite differences on the k-point (¼, ¼, ¼), and in HSE06 on those four points.", "definitions": "Permittivities are relative and at fixed strain, stiffnesses are at fixed field, and piezoelectric constants are the proper ones. All are those of one domain, with no part from moving walls, hopping defects or a change of phase. Axes 1, 2 and 3 are x, y and z, which lie along or near each cell's a, b and c. In the polar phase a is the long axis, and c points along the polarisation as counted from the fluorite structure. The tetragonal phase has a cell like the fluorite's, and its fourfold axis is that of its largest shift, which is usually a. d33f is along c, with the plane across it clamped. A mean is a third of the trace. The effective polar frequency is that at which one vibration with all the Born charges' strength would give the ions' part of the permittivity. The shifts are means along axis 3, for a field or a strain along it, and linearity is tested only there. Coordinations are Hoppe's effective ones.", "known_errors": ["Mean errors of r²SCAN+rVV10 against measurements at room temperature, with marks that were set beforehand: monoclinic and polar fluorites' static permittivity, 17% on 4 values (mark 25%); bulk yttria-stabilised zirconia's static permittivity, 21% on 4 values (mark 20%) and 44% on 1 change with doping, which misses; doped tetragonal and cubic films' static permittivity, 41% on 6 values (mark 25%), which misses; yttria-stabilised zirconia's optical permittivity, 9% on 1 value (mark 10%).", "For HfO2 and its alloys alone, the sizes were off by these amounts: static permittivity −31 to +145% (8 values).", "For ZrO2 and its alloys alone, the sizes were off by these amounts: static permittivity −11 to +27% (6 values); optical permittivity +9% (1 value).", "Laboratories differ by up to about half on these permittivities. Stiffnesses, piezoelectric constants, strained films and uncompensated vacancies weren't checked against measurements.", "Against denser k-meshes, in one or two doped cells, the semilocal permittivities, stiffnesses and e33 moved by 0.2% at most, and the shears' e by under 2%, but the one k-point splits tetragonal HfO2's two equal principal values by up to 6%.", "In 16 polar cells VASP, along our DFT code's patterns of shifts, differed on average by 2.9% in the ions' part of ε33, 3.7% in e33 and 0.6% in C33.", "In 3 doped hafnias, the standard deviation between two or three quasi-random arrangements was 0 to 2% in the monoclinic phase's mean static permittivity, 1 to 5% in the polar one's, 18 to 39% in the tetragonal one's and 7 to 43% in e33.", "In 5 doped zirconias, the standard deviation between two or three quasi-random arrangements was 0 to 1% in the monoclinic phase's mean static permittivity, 1 to 10% in the polar one's, 2 to 7% in the tetragonal one's and 3 to 32% in e33."], "doubts": ["Some of these results are doubtful; see the notes after them."], "phases": {"polar orthorhombic (Pca2₁)": {"mean_static_permittivity": {"r²SCAN+rVV10": 25.0, "r²SCAN": 26.2, "PBEsol": 26.3, "LDA": 25.1, "HSE06": 25.2}, "static_permittivity_11_22_33": {"r²SCAN+rVV10": [18.9, 27.3, 28.9], "r²SCAN": [19.3, 28.8, 30.4], "PBEsol": [20.0, 29.0, 29.8], "LDA": [19.1, 27.6, 28.5], "HSE06": [19.0, 27.2, 29.4]}, "mean_optical_permittivity": {"r²SCAN+rVV10": 4.77, "r²SCAN": 4.74, "PBEsol": 5.19, "LDA": 5.2, "HSE06": 4.43}, "e33_C_per_m2": {"r²SCAN+rVV10": -1.78, "r²SCAN": -1.98, "PBEsol": -1.71, "LDA": -1.65}, "e31_C_per_m2": {"r²SCAN+rVV10": -2.07, "r²SCAN": -2.67, "PBEsol": -2.01, "LDA": -1.48}, "e32_C_per_m2": {"r²SCAN+rVV10": -1.57, "r²SCAN": -1.71, "PBEsol": -1.59, "LDA": -1.5}, "e15_C_per_m2": {"r²SCAN+rVV10": -0.41, "r²SCAN": -0.55, "PBEsol": -0.38, "LDA": -0.16}, "e24_C_per_m2": {"r²SCAN+rVV10": 0.71, "r²SCAN": 0.57, "PBEsol": 0.8, "LDA": 1.12}, "d33_pm_per_V": {"r²SCAN+rVV10": -3.2, "r²SCAN": -22.6, "PBEsol": -3.0, "LDA": -2.9}, "d31_pm_per_V": {"r²SCAN+rVV10": -6.1, "r²SCAN": -37.6, "PBEsol": -6.0, "LDA": -2.9}, "d32_pm_per_V": {"r²SCAN+rVV10": -1.2, "r²SCAN": 8.2, "PBEsol": -1.5, "LDA": -2.1}, "d15_pm_per_V": {"r²SCAN+rVV10": -14.8, "r²SCAN": -625.1, "PBEsol": -14.6, "LDA": -3.0}, "d24_pm_per_V": {"r²SCAN+rVV10": 9.2, "r²SCAN": 16.6, "PBEsol": 11.5, "LDA": 25.9}, "d33f_pm_per_V": {"r²SCAN+rVV10": -4.98, "r²SCAN": -13.04, "PBEsol": -4.88, "LDA": -4.17}, "C11_C22_C33_GPa": {"r²SCAN+rVV10": [300, 374, 380], "r²SCAN": [255, 363, 365], "PBEsol": [291, 351, 361], "LDA": [328, 351, 369]}, "C23_C13_C12_GPa": {"r²SCAN+rVV10": [127, 89, 117], "r²SCAN": [118, 64, 99], "PBEsol": [119, 88, 111], "LDA": [112, 101, 118]}, "C44_C55_C66_GPa": {"r²SCAN+rVV10": [81, 30, 95], "r²SCAN": [80, 3, 87], "PBEsol": [74, 28, 91], "LDA": [69, 37, 99]}, "Hill_bulk_and_shear_moduli_GPa": {"r²SCAN+rVV10": [188, 77], "r²SCAN": [145, 42], "PBEsol": [179, 72], "LDA": [176, 72]}, "gap_eV": {"r²SCAN+rVV10": 4.49, "r²SCAN": 4.52, "PBEsol": 3.96, "LDA": 3.95, "HSE06": 5.7}, "lattice_constants_A": {"r²SCAN+rVV10": [5.294, 5.023, 5.042], "r²SCAN": [5.32, 5.034, 5.057], "PBEsol": [5.283, 5.018, 5.035], "LDA": [5.227, 4.979, 4.993], "HSE06": [5.319, 5.028, 5.054]}, "no_value": {"HSE06": "It's unstable against some strain, so nothing that rests on its stiffness is given."}, "what_explains_them_in_r²SCAN+rVV10": {"volume_per_cation_site_A3": 33.52, "density_g_per_cm3": 7.935, "by_element": {"Si": {"coordination": 4.9, "bond_A": 1.739, "bader_charge_e": 3.3, "mean_born_charge_e": 4.16, "shift_against_O_pm_per_MV_per_cm": 0.45, "shift_against_O_pm_per_percent_of_strain": 0.53}, "Hf": {"coordination": 6.3, "bond_A": 2.115, "bader_charge_e": 2.73, "mean_born_charge_e": 5.23, "shift_against_O_pm_per_MV_per_cm": 1.12, "shift_against_O_pm_per_percent_of_strain": -1.36}, "Zr": {"coordination": 6.5, "bond_A": 2.133, "bader_charge_e": 2.69, "mean_born_charge_e": 5.28, "shift_against_O_pm_per_MV_per_cm": 0.98, "shift_against_O_pm_per_percent_of_strain": -1.22}, "O": {"coordination": 3.0, "bond_A": 2.078, "bader_charge_e": -1.37, "mean_born_charge_e": -2.59}}, "largest_shear_stress_that_the_held_shape_leaves_GPa": 0.8, "anions'_mean_polar_shift_A": 0.218, "effective_polar_frequency_per_cm": 292, "ions'_part_of_the_permittivity_33": {"linear": 24.1, "between fields of ±1 MV/cm": 24.1}, "with_the_ions_clamped": {"e33_C_per_m2": 0.52, "C33_GPa": 457}, "ions'_part_of_e33_C_per_m2": {"linear": -2.3, "between strains of ±0.5%": -2.31}}}, "tetragonal (P4₂/nmc)": {"mean_static_permittivity": {"r²SCAN+rVV10": 53.0, "r²SCAN": 51.8, "PBEsol": 121.0, "LDA": 58.8, "HSE06": 60.8}, "static_permittivity's_principal_values": {"r²SCAN+rVV10": [19.6, 48.2, 91.1], "r²SCAN": [19.9, 49.2, 86.2], "PBEsol": [20.9, 51.0, 291.0], "LDA": [20.8, 42.2, 113.5], "HSE06": [20.1, 43.0, 119.5]}, "mean_optical_permittivity": {"r²SCAN+rVV10": 4.81, "r²SCAN": 4.78, "PBEsol": 5.24, "LDA": 5.25, "HSE06": 4.49}, "gap_eV": {"r²SCAN+rVV10": 4.66, "r²SCAN": 4.68, "PBEsol": 4.12, "LDA": 4.12, "HSE06": 5.87}, "lattice_constants_A": {"r²SCAN+rVV10": [5.2, 5.059, 5.041], "r²SCAN": [5.222, 5.07, 5.052], "PBEsol": [5.186, 5.054, 5.035], "LDA": [5.123, 5.012, 4.998], "HSE06": [5.207, 5.066, 5.044]}, "share_of_Hf_and_Zr_with_eight_bonds_of_those_that_vacancies_allow": {"r²SCAN+rVV10": 0.67, "r²SCAN": 0.6, "PBEsol": 0.67, "LDA": 0.77, "HSE06": 0.63}, "no_value": {"r²SCAN+rVV10": "It's unstable against some strain, so nothing that rests on its stiffness is given."}, "what_explains_them_in_r²SCAN+rVV10": {"volume_per_cation_site_A3": 33.15, "density_g_per_cm3": 8.023, "by_element": {"Si": {"coordination": 4.0, "bond_A": 1.674, "bader_charge_e": 3.31, "mean_born_charge_e": 3.88, "shift_against_O_pm_per_MV_per_cm": 0.37}, "Hf": {"coordination": 6.4, "bond_A": 2.126, "bader_charge_e": 2.74, "mean_born_charge_e": 5.26, "shift_against_O_pm_per_MV_per_cm": 2.2}, "Zr": {"coordination": 6.5, "bond_A": 2.137, "bader_charge_e": 2.7, "mean_born_charge_e": 5.35, "shift_against_O_pm_per_MV_per_cm": 1.78}, "O": {"coordination": 3.0, "bond_A": 2.072, "bader_charge_e": -1.38, "mean_born_charge_e": -2.61}}, "largest_shear_stress_that_the_held_shape_leaves_GPa": 1.3, "anions'_mean_tetragonal_shift_along_a_b_c_A": [0.31, 0.0, 0.08], "effective_polar_frequency_per_cm": 189, "ions'_part_of_the_permittivity_33": {"linear": 45.8, "between fields of ±1 MV/cm": 45.3}}}, "monoclinic (P2₁/c)": {"mean_static_permittivity": {"r²SCAN+rVV10": 17.9, "r²SCAN": 18.2, "PBEsol": 18.8, "LDA": 18.2, "HSE06": 17.7}, "static_permittivity's_principal_values": {"r²SCAN+rVV10": [15.3, 18.2, 20.3], "r²SCAN": [15.6, 18.5, 20.6], "PBEsol": [16.2, 19.0, 21.0], "LDA": [15.9, 18.5, 20.3], "HSE06": [15.2, 17.9, 19.9]}, "mean_optical_permittivity": {"r²SCAN+rVV10": 4.62, "r²SCAN": 4.6, "PBEsol": 5.02, "LDA": 5.03, "HSE06": 4.31}, "Hill_bulk_and_shear_moduli_GPa": {"r²SCAN+rVV10": [204, 92]}, "gap_eV": {"r²SCAN+rVV10": 4.46, "r²SCAN": 4.47, "PBEsol": 3.84, "LDA": 3.78, "HSE06": 5.62}, "lattice_constants_A": {"r²SCAN+rVV10": [5.347, 5.124, 5.111], "r²SCAN": [5.362, 5.139, 5.125], "PBEsol": [5.33, 5.117, 5.121], "LDA": [5.279, 5.073, 5.081], "HSE06": [5.351, 5.139, 5.118]}, "what_explains_them_in_r²SCAN+rVV10": {"angles_deg": [90.0, 90.0, 99.5], "volume_per_cation_site_A3": 34.53, "density_g_per_cm3": 7.704, "by_element": {"Si": {"coordination": 4.4, "bond_A": 1.721, "bader_charge_e": 3.29, "mean_born_charge_e": 4.08, "shift_against_O_pm_per_MV_per_cm": 0.35}, "Hf": {"coordination": 6.5, "bond_A": 2.117, "bader_charge_e": 2.72, "mean_born_charge_e": 5.14, "shift_against_O_pm_per_MV_per_cm": 0.53}, "Zr": {"coordination": 6.5, "bond_A": 2.128, "bader_charge_e": 2.68, "mean_born_charge_e": 5.23, "shift_against_O_pm_per_MV_per_cm": 0.54}, "O": {"coordination": 3.1, "bond_A": 2.077, "bader_charge_e": -1.37, "mean_born_charge_e": -2.56}}, "largest_shear_stress_that_the_held_shape_leaves_GPa": 0.5, "effective_polar_frequency_per_cm": 353, "ions'_part_of_the_permittivity_33": {"linear": 13.5, "between fields of ±1 MV/cm": 13.5}}}}, "changes": {"from": "Hf0.5Zr0.5O2, stress-free", "the polar phase's mean static permittivity": {"r²SCAN+rVV10": 2.1, "r²SCAN": 2.6, "PBEsol": 2.1, "LDA": 2.4, "HSE06": 2.5, "methods_agree_on_the_sign": "yes"}, "the polar phase's e33, in C/m²": {"r²SCAN+rVV10": -0.26, "r²SCAN": -0.61, "PBEsol": -0.27, "LDA": -0.04, "methods_agree_on_the_sign": "yes"}, "the polar phase's d33 with its plane clamped, in pm/V": {"r²SCAN+rVV10": -1.1, "r²SCAN": -9.56, "PBEsol": -1.06, "LDA": -0.01, "methods_agree_on_the_sign": "too close to tell"}, "the tetragonal phase's mean static permittivity": {"r²SCAN+rVV10": -7.2, "r²SCAN": -25.5, "PBEsol": 57.6, "LDA": 12.6, "HSE06": -2.1, "methods_agree_on_the_sign": "no"}, "the monoclinic phase's mean static permittivity": {"r²SCAN+rVV10": -0.6, "r²SCAN": -0.6, "PBEsol": -0.6, "LDA": -0.3, "HSE06": -0.4, "methods_agree_on_the_sign": "yes"}}, "r²SCAN+rVV10_structure_of_the_polar_phase": {"cell_A": [[10.588, 0.0, 0.0], [0.0, 10.046, 0.0], [0.0, 0.0, 10.084]], "fractional_positions": {"Si": "0.9499 0.0419 0.0218; 0.7850 0.5032 0.7359", "Hf": "0.9870 0.9866 0.4948; 0.0206 0.7631 0.2383; 0.9916 0.4954 0.5043; 0.0123 0.2338 0.7362; 0.7387 0.7562 0.4977; 0.7417 0.2673 0.5204; 0.5142 0.7443 0.7460; 0.5226 0.7553 0.2466; 0.4718 0.4886 0.0051; 0.4833 0.4978 0.4993; 0.5126 0.2532 0.7514; 0.2747 0.9909 0.2470; 0.2352 0.7553 0.9956; 0.2342 0.7595 0.4975; 0.2260 0.2483 0.9969", "Zr": "0.0157 0.7641 0.7562; 0.9778 0.4919 0.9900; 0.0157 0.2595 0.2556; 0.7633 0.9859 0.7555; 0.7625 0.9985 0.2506; 0.7325 0.7376 0.9820; 0.7728 0.4929 0.2599; 0.7230 0.2735 0.0009; 0.4965 0.9932 0.9977; 0.4886 0.9895 0.5035; 0.5202 0.2613 0.2619; 0.2659 0.9819 0.7583; 0.2584 0.4894 0.7456; 0.2622 0.4890 0.2502; 0.2436 0.2508 0.4977", "O": "0.8556 0.8442 0.8646; 0.8866 0.8587 0.6165; 0.8639 0.8564 0.3635; 0.9276 0.9040 0.1100; 0.9205 0.5901 0.8106; 0.8148 0.5896 0.5837; 0.9344 0.5983 0.3343; 0.8251 0.6051 0.0900; 0.8162 0.3957 0.8729; 0.8937 0.3743 0.6420; 0.8704 0.3563 0.3857; 0.8858 0.3599 0.1238; 0.9320 0.0870 0.8628; 0.8439 0.1150 0.6111; 0.9297 0.0963 0.3332; 0.8190 0.1103 0.0815; 0.6106 0.8748 0.8682; 0.6417 0.8924 0.6212; 0.6158 0.8933 0.3710; 0.6600 0.8795 0.1184; 0.6836 0.6232 0.8089; 0.5688 0.6623 0.5651; 0.6834 0.6559 0.3257; 0.5653 0.6530 0.0672; 0.5754 0.3613 0.9006; 0.6608 0.4001 0.6593; 0.6210 0.3940 0.3959; 0.6335 0.3999 0.1391; 0.6749 0.1416 0.8421; 0.5820 0.1581 0.5827; 0.6871 0.1588 0.3433; 0.5760 0.1468 0.0986; 0.3689 0.8472 0.8769; 0.3879 0.8516 0.6268; 0.3678 0.8549 0.3758; 0.4086 0.8667 0.1276; 0.4267 0.5865 0.8235; 0.3188 0.5929 0.5724; 0.4344 0.5908 0.3208; 0.3136 0.5907 0.0776; 0.3389 0.3582 0.8763; 0.3958 0.3582 0.6255; 0.3675 0.3607 0.3779; 0.3840 0.3492 0.1283; 0.4298 0.0902 0.8271; 0.3263 0.0904 0.5793; 0.4324 0.0969 0.3341; 0.3189 0.0881 0.0684; 0.1216 0.8860 0.8780; 0.1361 0.8923 0.6253; 0.1153 0.8940 0.3761; 0.1679 0.8647 0.1423; 0.1689 0.6415 0.8323; 0.0736 0.6560 0.5804; 0.1794 0.6554 0.3272; 0.0639 0.6535 0.0706; 0.0835 0.3687 0.8727; 0.1396 0.3811 0.6233; 0.1160 0.3934 0.3762; 0.1344 0.3838 0.1219; 0.1783 0.1511 0.8172; 0.0772 0.1498 0.5658; 0.1852 0.1584 0.3178; 0.0630 0.1365 0.0785"}}, "notes_on_the_results": {"doubts": ["In HSE06 the polar cell lies 25% of the way from the pure phase to the tetragonal phase, so its piezoelectric constants can be far from an undistorted one's.", "In HSE06 the polar cell would deform if it were wholly free, so its permittivity is only that of a held cell.", "The polar phase's softest strain has a modulus of 27 GPa in r²SCAN+rVV10, 1 GPa in r²SCAN, 25 GPa in PBEsol and 20 GPa in LDA, so the constants d that involve it are uncertain.", "In every method the tetragonal cell has distorted with the cell's own period, and only 60 to 77% of the Hf and Zr that could have eight bonds keep them. That can halve its permittivity.", "In r²SCAN+rVV10 the tetragonal cell would deform if it were wholly free, so its permittivity is only that of a held cell. The other methods weren't tested for that.", "The methods disagree widely on the tetragonal phase's mean static permittivity: from 51.8 to 121.0."]}, "run_times": ["one phase's search with PET-MAD, and its r²SCAN+rVV10 relaxations in our DFT code, 3 runs (96 atoms): 593 to 823 s each on 4 vCPUs (AMD EPYC).", "one phase's search with PET-MAD, and its r²SCAN+rVV10 relaxations in our DFT code, 3 runs (96 atoms): 344 to 672 s each on 8 vCPUs (AMD EPYC).", "r²SCAN+rVV10 relaxations and responses to fields and strains, for 3 phases, in our DFT code (96 atoms): 5,485 s on 8 vCPUs (AMD EPYC).", "the phases relaxed again in r²SCAN, in our DFT code, with steps from PET-MAD (96 atoms): 220 s on 4 vCPUs (AMD EPYC).", "r²SCAN relaxations and responses to fields and strains, for 3 phases, in our DFT code (96 atoms): 2,657 s on 8 vCPUs (AMD EPYC).", "the phases relaxed again in PBEsol, in our DFT code, with steps from PET-MAD (96 atoms): 250 s on 4 vCPUs (AMD EPYC).", "PBEsol relaxations and responses to fields and strains, for 3 phases, in our DFT code (96 atoms): 1,746 s on 8 vCPUs (AMD EPYC).", "the phases relaxed again in LDA, in our DFT code, with steps from PET-MAD (96 atoms): 218 s on 4 vCPUs (AMD EPYC).", "LDA relaxations and responses to fields and strains, for 3 phases, in our DFT code (96 atoms): 1,670 s on 8 vCPUs (AMD EPYC).", "HSE06 relaxations and responses to fields and strains, for 3 phases, in our DFT code (96 atoms): 448 s on one H200."]}